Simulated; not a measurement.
{"formula": "Sr2RhPuO6", "space_group": "P2_1/c", "property": "magnetic ground state among collinear orders", "method": {"name": "r²SCAN", "program": "dft", "known_error": "On compounds of Ce, Yb and the actinides in our tests, it told rightly whether a magnet has a net moment or is an antiferromagnet in 29 of 41, and gave moments to 30 of 43 that have no magnetic order."}, "notes": ["The moments are spins alone, and a site's is that within a sphere whose radius is about 0.4 of its atom's shortest bond.", "A label such as O2 counts that element's sites, in the structure's order.", "The values with spin–orbit coupling rest on a further run, with no atom moved and the spins started along c. All the others leave it out. A small change in an actinide's spin doesn't show that the coupling matters little.", "A partly filled 5f shell has several states in r²SCAN, and a calculation can end in one that is up to 0.1 eV per atom above the lowest, with another gap and another ranking of the magnetic orders.", "The moments on plutonium are the spins alone, without the orbital moment, which opposes the spin and is usually as large or larger. The real moments on plutonium, and their order, may be quite different, or they may vanish.", "r²SCAN puts the filled 5f levels of plutonium too high and the empty ones too low, so the real gap may be much wider than r²SCAN's, as it was by 1.5 to 2 eV in our tests of three dioxides."], "caution": "Some of these results are doubtful; see the notes after them.", "structure": {"cell": {"a": 5.783, "b": 5.804, "c": 9.895, "beta": 125.06}, "sites": [["Sr", "4e", 0.2375, 0.0331, 0.7472], ["Rh", "2a", 0, 0, 0], ["Pu", "2d", 0.5, 0, 0.5], ["O", "4e", 0.1698, 0.222, 0.4603], ["O", "4e", 0.234, 0.7149, 0.4589], ["O", "4e", 0.3211, 0.0185, 0.2443]], "relaxed_in": "r²SCAN", "starting_structure": "a calculated one from the Alexandria database"}, "values": {"magnetic_order": "ferromagnetic", "kind_of_order_is_decided_in_this_method": true, "net_moment_μB_per_formula_unit": 3.0, "magnetisation_T": 0.26, "site_moments_μB": {"Rh": -0.06, "Pu": 2.84, "O2": -0.05, "O3": -0.06}, "with_spin_orbit": {"sizes_of_spin_moments_μB": {"Pu": 2.63}, "net_spin_moment_μB_per_formula_unit": 2.86}, "without_it_on_the_same_k_points": {"sizes_of_spin_moments_μB": {"Pu": 2.84}, "net_spin_moment_μB_per_formula_unit": 3.0}, "list_of_orders": [{"order": "parallel spins", "energy_meV_per_magnetic_atom": 0}, {"order": "spins opposed in half of the Pu–Pu pairs at 5.74 Å, 2/3 at 5.78 Å and all at 5.80 Å", "energy_meV_per_magnetic_atom": 6.3}, {"order": "spins opposed in all of the Pu–Pu pairs at 5.74 Å, 2/3 at 5.78 Å and none at 5.80 Å", "energy_meV_per_magnetic_atom": 8.7}, {"order": "spins opposed in 1/4 of the Pu–Pu pairs at 5.74 Å, 1/6 at 5.78 Å and half at 5.80 Å", "energy_meV_per_magnetic_atom": 11.7}]}, "ground_state": {"method": "r²SCAN", "program": "dft", "energy_above_hull_meV_per_atom": 0}, "notes_on_the_results": {"notes": ["By their coarse meshes of k-points, the list's energies can be several meV off.", "This is the lowest state found from ten collinear starts. The list's distances and energies, per Pu, are from rougher runs with fewer k-points, on the structure relaxed from parallel spins. With the full k-points, and relaxed only where that promised a gain, the best other state lies 6.3 meV per Pu higher. The list leaves out further states, from +12.2 up."]}}